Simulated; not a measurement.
{"formula": "BaLa3S4", "space_group": "P6_3/mmc", "property": "optical response and colour of a metal", "method": {"name": "r²SCAN+rVV10", "program": "dft", "known_error": "In our tests on 21 metals, its reflectance near 633 nm missed the measured one by 4 percentage points in the median, but by 19 to 28 in copper, TiN and AuAl₂, and in an earlier test by 38 in VN."}, "notes": ["The spectrum is that of independent particles, without local fields or spin–orbit coupling. The free electrons' damping isn't calculated, but taken as 0.1 eV. The transitions between bands are smeared by 0.1 eV, and their lifetimes, which would smooth peaks and dips, are left out.", "A reflectance is a flat surface's at normal incidence, and the colour is that of its mirror reflection in daylight. They and ε are means over polarisations. The film is free-standing and has that mean ε, and the sunlight is AM1.5G. The sphere is far smaller than the wavelength, and a value for a range is a mean over photon energy. The dip is the lowest clear local minimum from 390 to 750 nm, and its place is only rough.", "r²SCAN+rVV10 misplaces the f levels of La, so the transitions from or to them are unreliable.", "The lowest plasmon is taken as the first energy at which ε₁ rises through zero with an ε₂ under 2, or under 5 if that zero is sharp. The strongest peak of energy loss can lie far higher."], "values": {"unscreened_plasma_energy_of_free_electrons_eV": 3.79, "least_unscreened_plasma_energy_over_polarisations_eV": 2.92, "polarisation_of_plasmon_and_onset": "across c", "lowest_plasmon_eV": 2.04, "interband_onset_eV": null, "width_of_clear_window_above_plasmon_eV": 0.0, "reflectance_percent": {"450 nm": 14, "550 nm": 9, "633 nm": 36, "650 nm": 44}, "permittivity_at_633_nm": {"ε1": -0.89, "ε2": 1.5}, "dip_in_reflectance": {"wavelength_nm": 540, "reflectance_percent": 9}, "interband_ε2": {"0.5 eV": 39, "0.75 eV": 19, "1 eV": 10, "1.25 eV": 3.4, "1.5 eV": 1.6, "2 eV": 1.3, "3 eV": 1.9, "5 eV": 4.3}, "plasmonic_quality_−ε1/ε2_at_633_nm": 0.6, "colour_CIELAB": {"L*": 45, "a*": 26, "b*": 3, "C*": 27}, "sunlight_absorbed_by_an_opaque_piece_percent": 47, "daylight_through_a_10_nm_film_percent": 82, "width_of_hyperbolic_range_eV": 0.0, "absorption_of_a_small_sphere_in_water_um2_per_um3": {"400 to 700 nm": 25, "700 to 1350 nm": 28}, "mean_interband_ε2_from_800_to_2500_nm": 12}, "structure": {"cell": {"a": 4.194, "c": 28.05}, "sites": [["Ba", "2c", "1/3", "2/3", 0.25], ["La", "2a", 0, 0, 0], ["La", "4f", "1/3", "2/3", 0.6184], ["S", "4e", 0, 0, 0.1786], ["S", "4f", "1/3", "2/3", 0.0597]], "relaxed_in": "r²SCAN+rVV10", "starting_structure": "a calculated one from the Alexandria database"}, "ground_state": {"method": "r²SCAN+rVV10", "program": "dft", "energy_above_hull_meV_per_atom": 26, "magnetic_order": "none"}, "notes_on_the_results": {"notes": ["The free electrons' plasma energy is 3.79 eV (4.2 across c and 2.9 along c). The plasmon is given for light polarised across c, where the crystal conducts best. With the transitions between bands, the lowest plasmon lies at 2.04 eV, where that polarisation's ε₁ rises through zero and ε₂, with the free electrons' part, is 1.6. By axis, the lowest plasmons are: 2.04 eV across c and 2.12 eV (a zero at 0.28 eV is too damped) along c.", "Up to 8 eV, the mean ε₂ of the transitions between bands has local peaks of 2.5 at 2.6 eV and 7.8 at 6.3 eV. For light polarised across c, the ε₂ of the transitions between bands is already over 1 at 0.3 eV, the lowest energy that is looked at, so no onset is given. But it falls under 1 higher up. Counting only energies below 5 eV, it stays there longest from 3.23 eV, and that stretch ends at 3.65 eV. It is over 1 at the plasmon, so no clear window, in which it would stay under 1, opens there.", "At 633 nm, by axis, ε is −0.62 + 1.5i across c and −1.4 + 1.5i along c. Depending on the polarisation, it reflects 30% across c and 47% along c, a contrast of 17 points.", "Between 0.5 and 5 eV, a small sphere of it in water absorbs with its most prominent peak at 1.69 eV, where its cross-section for each volume is 106 μm² per μm³ and ε is −3.3 + 1.4i for the polarisation that absorbs most. The sphere's plasmon needs ε₁ near −3.5 and a small ε₂.", "From 0.3 eV, the lowest energy that is looked at, to 0.39 eV, ε₁ is negative for one polarisation and positive for another, and that is the widest of several such stretches. But to count as hyperbolic it has to be larger in size than ε₂ in both, and no such range is 0.05 eV wide. Within that stretch it comes nearest at 0.32 eV, where ε is −197 + 88i across c and 16 + 98i along c."]}, "run_times": {"this_property": ["r²SCAN+rVV10 single point with independent-particle optics (16 atoms, 242 k-points, 199 empty bands, k·p interpolation between the k-points): 60 min on 16 vCPUs (AMD EPYC)."]}}